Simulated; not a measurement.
{"formula": "Cu2O3", "space_group": "Cmmm", "property": "magnetic moments under pressure", "method": {"name": "r²SCAN, from cells of slightly less and more volume with the shape and atoms relaxed, at 0 K", "program": "dft", "known_error": "In our tests of r²SCAN on three strongly magnetic metals, the net moment's fall with pressure was within 12% of the measured one in two of them, but three times too small in YFe₂, and in 29 crystals whose d ln m/d ln V was 1 or more, another meta-GGA found no magnetic order in half, and typically differed by a factor of two in the rest."}, "notes": ["The remaining notes are on the crystal's structure and ground state.", "Without a U, r²SCAN can turn an insulating oxide or halide with moments into a metal.", "r²SCAN can give a metal moments that are too large, or that the real one lacks, and can choose the wrong order."], "caution": "Some of these results are doubtful; see the notes after them.", "structure": {"cell": {"a": 7.301, "b": 9.438, "c": 2.867}, "sites": [["Cu", "2a", 0, 0, 0], ["Cu", "2b", 0.5, 0, 0], ["Cu", "4f", 0.25, 0.25, 0.5], ["O", "4j", 0, 0.1301, 0.5], ["O", "8p", 0.1804, 0.3686, 0]], "relaxed_in": "r²SCAN", "starting_structure": "a calculated one from the Alexandria database"}, "values": {"log_moment_slope_with_log_volume": -0.88, "hydrostatic_bulk_modulus_GPa": 161}, "ground_state": {"method": "r²SCAN", "program": "dft", "energy_above_hull_meV_per_atom": 79, "magnetic_order": "ferromagnetic", "kind_of_order_is_decided_in_this_method": false}, "notes_on_the_results": {"notes": ["With 2% less and more volume (steps of 0.02 in ln V), and the shape and atoms relaxed, in the same magnetic order, the pressure changes by +3.42 and −3.04 GPa, which is a bulk modulus of 161 GPa. Each 1% of volume changes a by 0.63%, b by 0.17% and c by 0.20%.", "The integral of the spin density's size, which is 0.32 μB per atom, changes by +1.65% when squeezed and by −1.86% when stretched, so d ln m/d ln V is −0.88. The net moment changes by +0.017 and −0.022 μB per formula unit.", "Its elastic constants didn't settle whether the structure is mechanically stable, and these results are for it with its symmetry kept.", "The remaining notes are on the crystal's structure and ground state.", "Another structure of this formula, one from the Materials Project in space group Fdd2, lies 6 meV per atom below the crystal.", "The magnetic order is undecided, since the lowest states are too close to rank with confidence."]}, "run_times": {"this_property": ["r²SCAN relaxation in a fixed cell, 8 runs (10 atoms, 882 k-points, spin-polarised): from 16 s (1 step) to 27 s (3 steps) on 16 vCPUs (AMD EPYC), summing to 2.9 min."]}}